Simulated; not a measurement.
{"formula": "CsCdAuS2", "space_group": "Cmme", "property": "the gap in a hybrid made for molecules, with unscreened exchange at long range", "method": {"name": "a long-range corrected hybrid, starting from the crystal as relaxed in r²SCAN+rVV10", "program": "dft", "settings": {"hybrid": "CAM-B3LYP"}, "run_in": "CAM-B3LYP", "as_run": ["The DFT code calculated the crystal as relaxed in r²SCAN+rVV10, with no atom moved, in CAM-B3LYP, which has 19% exact exchange at short range and 65% at long range, with parameters fitted to molecules."], "in_general": "CAM-B3LYP (Yanai et al., 2004) and LC-ωPBE (Vydrov and Scuseria, 2006) lack a crystal's screening. Spin–orbit coupling and zero-point motion are left out. Allowing for those, in our tests CAM-B3LYP's gaps were 1 to 3 eV too wide in semiconductors and main-group oxides, and LC-ωPBE's 4 to 5, reaching 5 and 7 with partly filled d shells. CAM-B3LYP was within about 1 eV in alkali halides and alkaline-earth fluorides. The DFT code gives the levels and the moments. Our own scripts find the band edges, taking levels between the k-mesh's points from a like hybrid of shorter range."}, "notes": ["The DFT code calculated the crystal as relaxed in r²SCAN+rVV10, with no atom moved, in CAM-B3LYP, which has 19% exact exchange at short range and 65% at long range, with parameters fitted to molecules."], "values": {"band_gap_by_CAM-B3LYP_in_eV": 5.75}, "structure": {"cell": {"a": 6.532, "b": 13.949, "c": 6.056}, "sites": [["Cs", "4g", 0, 0.25, 0.2713], ["Cd", "4a", 0.25, 0, 0], ["Au", "4d", 0, 0, 0.5], ["S", "8m", 0, 0.1103, 0.7869]], "relaxed_in": "r²SCAN+rVV10", "starting_structure": "a measured one from the Crystallography Open Database"}, "notes_on_the_results": {"notes": ["Band gap (CAM-B3LYP): 5.75 eV, indirect, from the zone-boundary point k = (0, 0, 0.5) to the zone-boundary point k = (0, 1, 0). The least direct gap is 6.03 eV, at the zone-boundary point k = (0, 1, 0). r²SCAN+rVV10's own gap is 2.53 eV, from the zone-boundary point k = (0, 0, 0.5) to a point near k = (0, 0, 0.11), and its least direct gap is 2.74 eV. Here k is in the reciprocal axes of the conventional cell."]}, "run_times": {"this_calculation": ["CAM-B3LYP single point (10 atoms, 36 k-points): 31 s on 16 vCPUs (AMD EPYC).", "The DFT code, double-range-separated hybrid single point with band energies (10 atoms, 36 k-points, bands at 5 k-points): 57 s on 16 vCPUs (AMD EPYC).", "Together these used 23 vCPU-minutes."]}}